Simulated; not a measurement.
{"formula": "GeVO4", "space_group": "I-4", "property": "effective masses", "method": {"name": "r²SCAN+U without spin–orbit coupling or phonons, as the bare bands' conductivity masses, averaged over each edge's carriers at 300 K", "program": "The DFT code and BoltzTraP2 26.3.1"}, "notes": ["A carrier's mass is the harmonic mean over directions.", "The distance to the next band is the least at one k-point, among the states within 0.1 eV of the edge.", "A density-of-states mass is that of one band with both spins which would hold as many carriers.", "The moments are held in their order, which a real crystal may have lost at 300 K. Another order, even of nearly the same energy, can halve or double a heavy mass.", "These masses can depend strongly on the U, and with the same U two codes differed by a quarter in one of our tests. Real carriers in such a crystal may hop as small polarons, which are left out.", "Coordinates of k are in the reciprocal axes of the conventional cell.", "The remaining notes are on the crystal's structure and ground state.", "r²SCAN+U can choose the wrong magnetic order, or give one to a crystal that really has none.", "A U can give moments to a compound with one d electron that really has none, as it does the metal SrVO₃, and VO₂, whose ions really pair."], "caution": "Some of these results are doubtful; see the notes after them.", "values": {"electron_mass_mₑ": 10, "electron_masses_by_direction_mₑ": {"in the ab plane": 19, "along c": 5.4}, "electron_density_of_states_mass_mₑ": 6.1, "effective_density_of_conduction_states_at_300_K_per_cm3": 3.8e+20, "conduction_bottom_at": "zone-boundary point k = (0, 0, 1)", "distance_to_the_next_conduction_band_of_its_spin_eV": 0.87, "distance_to_the_conduction_bottom_of_the_other_spin_eV": 0.84, "hole_mass_mₑ": 3.6, "hole_masses_by_direction_mₑ": {"in the ab plane": 2.5, "along c": 29}, "hole_density_of_states_mass_mₑ": 5.4, "effective_density_of_valence_states_at_300_K_per_cm3": 3.1e+20, "valence_top_at": "zone-boundary point k = (0.5, 0.5, 0)", "distance_to_the_next_valence_band_of_its_spin_eV": 2.8, "distance_to_the_valence_top_of_the_other_spin_eV": 2.84}, "structure": {"cell": {"a": 5.123, "c": 8.148}, "sites": [["Ge", "2a", 0, 0, 0], ["V", "2c", 0, 0.5, 0.25], ["O", "8g", 0.1291, 0.2517, 0.1201]], "relaxed_in": "r²SCAN+U (U = 1 eV on V)", "starting_structure": "a calculated one from the Alexandria database"}, "ground_state": {"method": "r²SCAN+U", "program": "dft", "energy_above_hull_meV_per_atom": 154, "magnetic_order": "ferromagnetic", "kind_of_order_is_decided_in_this_method": false}, "notes_on_the_results": {"notes": ["The gap of these bands, 1.12 eV, is well under HSE06's, 2.80, but HSE06 can overstate the gaps of such compounds, so either may be the nearer.", "The remaining notes are on the crystal's structure and ground state.", "Another structure of this formula, one built by analogy in space group Cmmm, lies 148 meV per atom below the crystal.", "The magnetic order is undecided, since the lowest states are too close to rank with confidence.", "The gap depends on the order: in r²SCAN+U and on the same k-points, another state, with opposed spins and no net moment, has a gap that is 0.16 eV wider."], "on_the_method": {"known_error": "We have no test on magnets or on bands as narrow as its electrons' and holes', whose masses depend strongly on the functional and the U, and whose real carriers often hop as small polarons."}}, "run_times": {"this_property": ["r²SCAN+U single point with band energies (6 atoms, 432 k-points, bands at 78 k-points, spin-polarised): 22 s on 4 vCPUs (AMD EPYC).", "r²SCAN+U single point with band energies, 4 runs (6 atoms, 432 k-points, spin-polarised): from 10 s (bands at 173 k-points) to 18 s (bands at 320 k-points) on 16 vCPUs (AMD EPYC), summing to 62 s.", "BoltzTraP2, band interpolation and Boltzmann transport (6 atoms, 2 bands, 506 irreducible k-points): 5 s on 4 vCPUs (Intel Xeon).", "Together these used 18 vCPU-minutes."]}}